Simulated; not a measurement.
{"formula": "C12H12Br2CdN2O2", "space_group": "P-1", "property": "electronic permittivity and Born charges", "method": {"name": "HSE06 perturbation theory, with the ions held, on the structure from r²SCAN+rVV10", "program": "dft", "known_error": "In our tests of HSE06 on 19 crystals without moments, the electronic permittivity was typically 2% from the measured one, and at worst 35% too low, but no tested crystal was molecular or hydrogen-bonded."}, "notes": ["The indices and the reflectance, at normal incidence, hold well below the gap and above the vibrations, and the polarisability is by Clausius and Mossotti's relation. A single permittivity is a mean over directions, and the single index and the reflectance follow from the mean electronic permittivity. The principal indices are listed lowest first, and the birefringence is their spread.", "Tensors have x along a and y in the plane of a and b, and a Born tensor is that of the atom at its site's listed position, with a row for each direction of the field. An element's sites are numbered in the structure's order.", "The structure's stability wasn't tested in HSE06.", "The remaining notes are on the crystal's structure and ground state.", "The gap in r²SCAN+rVV10 is typically 20 to 30% too narrow, by our tests."], "values": {"electronic_permittivity": 3.24, "refractive_index": 1.8, "principal_refractive_indices": [1.652, 1.77, 1.968], "birefringence": 0.316, "reflectance_below_the_gap": 0.082, "electronic_polarisability_Å3_per_formula_unit": 32.0, "electronic_permittivity_tensor": [[3.01, -0.1, -0.41], [-0.1, 3.32, 0.34], [-0.41, 0.34, 3.41]], "born_charges_e": [{"site": "N", "mean": -1.22, "tensor": [[-0.79, 0.04, 0.43], [-0.01, -1.04, 0.04], [0.36, -0.03, -1.82]]}, {"site": "H1", "mean": 0.05, "tensor": [[0.13, 0.02, 0], [-0.07, 0.07, -0.07], [-0.07, -0.12, -0.05]]}, {"site": "H2", "mean": 0.16, "tensor": [[0.19, 0.01, -0.02], [0, 0.1, 0], [0.01, -0.03, 0.18]]}, {"site": "H3", "mean": 0.03, "tensor": [[0.01, 0.02, -0.07], [0.14, 0.01, 0.06], [-0.04, 0, 0.07]]}, {"site": "H4", "mean": 0.03, "tensor": [[0, -0.03, 0], [-0.11, 0, -0.05], [0, 0, 0.09]]}, {"site": "H5", "mean": 0.01, "tensor": [[-0.11, 0.06, -0.02], [0.06, 0.02, 0.01], [0.08, -0.13, 0.13]]}, {"site": "H6", "mean": 0.14, "tensor": [[0.15, -0.04, 0.03], [-0.06, 0.09, -0.05], [0.01, -0.01, 0.17]]}, {"site": "Cd", "mean": 2.49, "tensor": [[2.9, 0.14, -0.36], [0, 1.98, 0.11], [-0.01, -0.27, 2.6]]}, {"site": "C1", "mean": 0.52, "tensor": [[0.37, -0.08, 0.01], [-0.28, 0.88, 0.42], [-0.04, 0.21, 0.29]]}, {"site": "C2", "mean": 0.23, "tensor": [[0.22, -0.1, -0.05], [0.02, 0.33, 0.14], [0.1, 0.2, 0.14]]}, {"site": "C3", "mean": 1.51, "tensor": [[0.61, -0.16, -0.58], [-0.02, 2.07, -0.07], [-0.81, 0.31, 1.85]]}, {"site": "C4", "mean": -0.06, "tensor": [[-0.03, -0.1, -0.03], [0.02, -0.19, -0.16], [0, 0.06, 0.03]]}, {"site": "C5", "mean": -0.2, "tensor": [[-0.08, 0.18, 0.05], [0.17, -0.32, -0.26], [0.04, -0.27, -0.19]]}, {"site": "C6", "mean": -0.08, "tensor": [[-0.16, 0.12, -0.01], [-0.01, 0.07, 0.24], [0.02, -0.07, -0.17]]}, {"site": "O", "mean": -1.2, "tensor": [[-0.48, -0.02, 0.32], [0.15, -2.06, -0.03], [0.39, 0.24, -1.07]]}, {"site": "Br", "mean": -1.16, "tensor": [[-1.49, 0, 0.12], [0.01, -1.02, -0.27], [-0.05, -0.23, -0.96]]}]}, "structure": {"cell": {"a": 4.011, "b": 7.966, "c": 9.972, "alpha": 83.56, "beta": 83.28, "gamma": 84.32}, "sites": [["N", "2i", 0.0224, 0.2136, 0.7972], ["H", "2i", 0.0359, 0.6003, 0.0653], ["H", "2i", 0.0717, 0.909, 0.6873], ["H", "2i", 0.1689, 0.4154, 0.332], ["H", "2i", 0.1951, 0.5907, 0.7535], ["H", "2i", 0.3896, 0.6125, 0.1505], ["H", "2i", 0.3374, 0.7063, 0.5263], ["Cd", "1a", 0, 0, 0], ["C", "2i", 0.0242, 0.508, 0.7216], ["C", "2i", 0.1151, 0.6182, 0.1634], ["C", "2i", 0.1921, 0.2382, 0.6802], ["C", "2i", 0.264, 0.9472, 0.6072], ["C", "2i", 0.3555, 0.1132, 0.5914], ["C", "2i", 0.409, 0.8349, 0.5164], ["O", "2i", 0.2161, 0.4004, 0.6263], ["Br", "2i", 0.4208, 0.188, 0.1024]], "relaxed_in": "r²SCAN+rVV10", "starting_structure": "a measured one from the Crystallography Open Database"}, "ground_state": {"method": "r²SCAN+rVV10", "program": "dft", "energy_above_hull_meV_per_atom": 217, "magnetic_order": "none"}, "notes_on_the_results": {"notes": ["Light that passes straight through the layers has indices of 1.660 and 1.922, which differ by 0.262."]}, "run_times": {"this_property": ["HSE06 single point (31 atoms, 16 k-points): 21 s on 16 vCPUs (Intel Xeon).", "HSE06 DFPT permittivity and Born charges with their ground state (31 atoms, 16 k-points, further k-points of its own for the field's response): 3.0 min on 16 vCPUs (Intel Xeon).", "Together these used 53 vCPU-minutes."]}}